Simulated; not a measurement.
{"formula": "Sc2ZrRu", "space_group": "Immm", "property": "Mössbauer parameters", "of": {"nucleus": "99Ru"}, "method": {"name": "r²SCAN", "program": "dft", "known_error": "In our tests its isomer shifts missed 11 measured ones by 0.06 mm/s on average, of a range of 1.9."}, "notes": ["The parameters are for atoms at rest. Velocities are for the γ ray of 89.4 keV. The coupling is eQVzz, for the excited level's tabulated quadrupole moment Q of +231 mb (Stone, IAEA, INDC(NDS)-0833, 2021).", "The isomer shift is against Ru metal, from the density at the nucleus by a straight line that is fitted to the measured shifts of 11 sites. Four of those are complex ions, which we calculated in salts of our own choice. We haven't compared this nucleus's calculated couplings with measured ones.", "Where the asymmetry is near 1, the signs and Vzz's axis say little."], "structure": {"cell": {"a": 3.309, "b": 4.812, "c": 10.069}, "sites": [["Sc", "4i", 0, 0, 0.2903], ["Zr", "2b", 0, 0.5, 0.5], ["Ru", "2d", 0.5, 0, 0.5]], "relaxed_in": "r²SCAN", "starting_structure": "a calculated one from the Alexandria database"}, "values": {"sites": {"Ru": {"isomer_shift_mm_per_s": 0.07, "quadrupole_coupling_mm_per_s": -0.51, "Vzz_1e21_V_per_m2": -6.58, "asymmetry": 0.95, "Vzz_axis": "along b"}}}, "ground_state": {"method": "r²SCAN", "program": "dft", "energy_above_hull_meV_per_atom": 32, "magnetic_order": "none"}, "notes_on_the_results": {"notes": ["By Löwdin's projections, Ru's d orbitals hold 7.52 electrons, and dxy + dx²−y² − (dxz + dyz)/2 − dz² is +0.04, with z along the axis of Vzz. These counts move charge from anions to cations, so they compare only between sites with like neighbours, and to about 0.03 electron. A positive imbalance makes Vzz more positive, but uneven p orbitals, which aren't counted, often outweigh it."]}, "run_times": {"this_property": ["r²SCAN single point with electric field gradients, 2 runs (4 atoms): 15 s (5,184 k-points) and 24 s (12,288 k-points) on 16 vCPUs.", "r²SCAN single point (4 atoms, 2,560 k-points): 60 s on 4 vCPUs (Intel Xeon).", "Together these used 14 vCPU-minutes."]}}